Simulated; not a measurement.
{"material": "amorphous Si₆₁B₂₇Al₁₂ oxynitride with 29% N", "family": "silicate glasses and oxynitrides", "design": {"base": "Si", "second": "B", "second_percent": 27, "third": "Al", "third_percent": 12, "fourth": null, "fourth_percent": 0, "nitrogen": 29}, "nominal_atomic_percent": {"Al": 4.66, "B": 10.48, "N": 17.74, "O": 43.44, "Si": 23.68}, "method": "One cell of this glass, which learned potentials quenched from the melt and DFT then relaxed. One cell's values scatter about the glass's. Springs kept the hot anions from pairing. So fast a quench leaves more disorder than a real glass has, and the composition may really crystallise or unmix. VASP then calculated the cells in r²SCAN+rVV10 at one k-point, without spin. A cell counts as relaxed if no force is over 0.15 eV/Å. A learned potential proposes how the ions follow a strain or a field, and directions in which it slides are pinned. That can leave one cell's modulus a fifth too high. The moduli are Voigt's averages, an upper bound. Neighbours are counted within 1.32 times the cation's usual distance to its three nearest anions, and their means are over the cations. The mean bond length averages each kind of bond's median. The formation energy is from the elements' crystals and molecules, whose runs had their own cutoff and k-meshes, with no correction. The electrons' responses are plain r²SCAN's. The spectrum is of independent electrons on a finer mesh, with the empty bands raised by HSE06's shift. Tauc's line is fitted where α is 30,000 to 200,000 per cm, and no gap is given where it ends well below the cells' lowest transitions. The index is at 633 nm, from ε∞ in a finite field, with that spectrum's dispersion.", "check_against_measurements": {"summary": "Against measurements on dense films and bulk glasses of oxides and oxynitrides, this method's mean error, and its root-mean-square error in a change, were: density 1% low and 5% (45 cases); Young's modulus 18% low and 21% (29 cases); index 1% high and 3% (34 cases); dielectric constant κ 3% low and 37% (76 cases); Tauc gap 13% low and 23% (31 cases, and 1 with no value). Over amorphous materials of all sorts, they were 1% high and 2% for 50 bond lengths, and 1% high and 13% for 53 coordination numbers. No formation energy or thermal conductivity was compared.", "properties": {"density": {"bar": "met", "least_change_taken_as_resolved": "12%"}, "Young's modulus": {"bar": "missed, with an error in a change of 21% (23% among films), against a bar of 11% and 64% for predicting no change", "least_change_taken_as_resolved": "26%"}, "refractive index": {"bar": "missed, with an error in a change of 4.1% among films, against a bar of 3.5% and 19% for predicting no change", "least_change_taken_as_resolved": "7%"}, "dielectric constant κ": {"bar": "missed, with an error in a change of 37% (45% among films), against a bar of 15% and 90% for predicting no change", "least_change_taken_as_resolved": "57%"}, "Tauc gap": {"bar": "missed, with an error in a change of 23%, against a bar of 9% and 39% for predicting no change", "least_change_taken_as_resolved": "26%"}, "mean bond length": {"bar": "missed, with an error in a change of 2.7% among films, against a bar of 2% and 22% for predicting no change", "least_change_taken_as_resolved": "4%"}, "mean coordination number": {"bar": "missed, with an error in a change of 13% (15% among films), against a bar of 10% and 69% for predicting no change", "least_change_taken_as_resolved": "17%"}}}, "atoms_in_the_cell": {"Al": 4, "B": 10, "N": 18, "O": 42, "Si": 24}, "density_g_per_cm3": 2.296, "youngs_modulus_gpa": 95.425, "mean_coordination": 3.737, "mean_bond_length_angstrom": 1.627, "formation_energy_ev_per_atom": -2.206, "static_dielectric_constant": 4.772, "refractive_index": 1.604, "tauc_gap_ev": 5.827, "bulk_modulus_gpa": 68.308, "shear_modulus_gpa": 37.653, "electronic_dielectric_constant": 2.529, "hse06_gap_between_levels_at_gamma_ev": 4.317, "failures": [], "structure_from_the_learned_potential": {"cubic_cell_side_angstrom": 10.958, "positions_angstrom": {"Al": [[0.302, 8.439, 8.073], [0.391, 6.327, 10.255], [0.627, 4.894, 3.843], [7.642, 1.507, 3.148]], "B": [[7.487, 10.532, 0.767], [1.251, 1.964, 9.179], [0.059, 9.202, 10.455], [8.105, 5.056, 7.292], [6.157, 3.006, 0.656], [3.337, 1.041, 10.118], [2.325, 10.171, 3.927], [4.316, 4.269, 0.857], [3.68, 10.815, 1.685], [5.94, 0.965, 5.582]], "N": [[7.797, 0.513, 10.713], [1.126, 4.29, 5.489], [4.844, 2.995, 0.917], [1.286, 9.095, 6.684], [0.023, 3.911, 2.407], [9.534, 5.082, 6.95], [2.565, 10.464, 2.538], [0.047, 1.649, 8.852], [2.828, 4.653, 7.731], [6.819, 9.257, 0.789], [3.082, 0.482, 0.469], [6.63, 1.288, 4.56], [10.703, 6.298, 4.647], [2.582, 2.206, 9.466], [3.205, 7.139, 6.397], [0.761, 6.386, 7.6], [7.052, 3.254, 10.426], [9.543, 7.833, 7.705]], "O": [[10.587, 6.392, 0.987], [3.201, 9.524, 4.806], [3.778, 4.78, 5.165], [7.045, 8.588, 6.488], [3.55, 6.976, 3.663], [7.473, 3.934, 7.695], [0.746, 7.985, 9.837], [3.166, 2.54, 6.697], [10.587, 0.136, 6.592], [5.427, 7.23, 10.589], [3.181, 7.166, 0.921], [5.201, 0.617, 6.603], [5.625, 6.781, 5.14], [8.154, 7.155, 4.641], [6.383, 8.912, 3.764], [4.189, 0.484, 9.202], [10.937, 9.938, 9.075], [9.542, 7.955, 2.668], [3.916, 9.507, 7.407], [8.773, 10.852, 8.273], [6.954, 1.629, 8.372], [4.102, 4.997, 10.639], [7.964, 6.955, 0.652], [1.601, 5.784, 2.531], [9.646, 2.499, 0.556], [7.514, 10.875, 2.192], [6.243, 10.198, 8.628], [10.051, 9.007, 4.97], [7.42, 6.233, 7.479], [3.102, 6.934, 9.175], [0.638, 1.328, 1.739], [9.343, 1.841, 3.128], [5.004, 3.287, 8.598], [9.863, 5.765, 9.59], [4.011, 4.935, 2.06], [7.199, 2.426, 1.618], [4.953, 10.562, 2.087], [0.784, 9.954, 0.422], [9.768, 8.742, 0.079], [1.306, 4.975, 10.904], [1.088, 10.555, 4.389], [7.413, 8.128, 9.244]], "Si": [[4.062, 6.389, 5.113], [7.431, 0.259, 9.025], [7.856, 7.812, 7.712], [6.898, 7.864, 10.737], [6.279, 9.718, 2.384], [9.673, 7.593, 4.264], [1.555, 0.104, 1.261], [2.528, 6.292, 7.771], [0.603, 5.065, 1.372], [6.591, 3.134, 8.782], [6.783, 7.893, 5.02], [8.123, 2.176, 0.232], [10.004, 6.251, 8.094], [2.894, 8.863, 6.299], [10.343, 0.268, 8.199], [3.952, 6.594, 10.525], [2.672, 4.008, 6.12], [4.861, 10.681, 7.942], [0.031, 5.471, 6.121], [3.175, 6.274, 2.28], [9.4, 7.566, 1.121], [0.254, 9.94, 5.64], [3.45, 3.152, 8.25], [10.384, 2.357, 2.032]]}}, "structure_relaxed_by_dft": {"cubic_cell_side_angstrom": 10.947, "positions_angstrom": {"Al": [[0.32, 8.426, 8.073], [0.378, 6.301, 10.226], [0.634, 4.895, 3.839], [7.62, 1.527, 3.14]], "B": [[7.507, 10.528, 0.774], [1.2, 1.97, 9.184], [0.07, 9.189, 10.45], [8.084, 5.062, 7.276], [6.125, 2.971, 0.627], [3.312, 1.039, 10.105], [2.334, 10.156, 3.925], [4.289, 4.249, 0.83], [3.684, 10.803, 1.683], [5.927, 0.966, 5.578]], "N": [[7.809, 0.514, 10.702], [1.135, 4.287, 5.479], [4.823, 2.985, 0.906], [1.3, 9.079, 6.685], [0.044, 3.905, 2.408], [9.514, 5.076, 6.937], [2.568, 10.449, 2.538], [10.928, 1.668, 8.883], [2.839, 4.64, 7.715], [6.835, 9.256, 0.802], [3.071, 0.486, 0.47], [6.6, 1.3, 4.546], [10.7, 6.29, 4.646], [2.539, 2.197, 9.452], [3.201, 7.117, 6.379], [0.756, 6.369, 7.597], [7.033, 3.242, 10.4], [9.541, 7.851, 7.695]], "O": [[10.566, 6.37, 0.979], [3.21, 9.499, 4.799], [3.794, 4.762, 5.159], [7.033, 8.605, 6.491], [3.574, 6.961, 3.651], [7.401, 3.96, 7.653], [0.753, 7.962, 9.833], [3.14, 2.516, 6.682], [10.601, 0.139, 6.606], [5.422, 7.243, 10.582], [3.172, 7.169, 0.908], [5.199, 0.609, 6.608], [5.636, 6.771, 5.15], [8.155, 7.16, 4.654], [6.373, 8.909, 3.771], [4.158, 0.494, 9.174], [0.01, 9.932, 9.079], [9.541, 7.946, 2.668], [3.931, 9.477, 7.399], [8.774, 10.783, 8.269], [7.016, 1.63, 8.344], [4.11, 4.997, 10.601], [7.949, 6.939, 0.66], [1.589, 5.806, 2.527], [9.632, 2.535, 0.563], [7.531, 10.875, 2.207], [6.229, 10.197, 8.647], [10.06, 8.997, 4.976], [7.436, 6.258, 7.503], [3.107, 6.936, 9.152], [0.623, 1.322, 1.741], [9.32, 1.862, 3.13], [4.987, 3.213, 8.576], [9.827, 5.765, 9.572], [3.97, 4.925, 2.026], [7.173, 2.405, 1.602], [4.961, 10.57, 2.087], [0.782, 9.932, 0.445], [9.76, 8.721, 0.074], [1.307, 4.968, 10.886], [1.103, 10.556, 4.401], [7.42, 8.149, 9.252]], "Si": [[4.073, 6.372, 5.106], [7.442, 0.25, 9.017], [7.858, 7.845, 7.718], [6.895, 7.869, 10.739], [6.285, 9.73, 2.394], [9.676, 7.587, 4.266], [1.555, 0.102, 1.273], [2.53, 6.277, 7.759], [0.604, 5.059, 1.367], [6.581, 3.119, 8.753], [6.782, 7.897, 5.025], [8.118, 2.182, 0.222], [9.968, 6.261, 8.077], [2.905, 8.843, 6.29], [10.334, 0.263, 8.209], [3.951, 6.597, 10.504], [2.677, 3.992, 6.104], [4.853, 10.667, 7.94], [0.034, 5.456, 6.121], [3.165, 6.277, 2.269], [9.388, 7.552, 1.124], [0.269, 9.933, 5.646], [3.428, 3.127, 8.239], [10.372, 2.364, 2.036]]}}, "run_times": ["melt and quench on the learned potential PET-MAD-S 1.6 (with VASP's single points, to correct its pressure), 6 runs (98 to 103 atoms): 2,678 to 7,291 s each on 4 vCPUs (AMD EPYC, Intel Xeon).", "r²SCAN+rVV10 relaxation in VASP, 6 runs (98 to 103 atoms): 241 to 1,067 s each on 16 vCPUs (AMD EPYC, Intel Xeon).", "r²SCAN response to a field in VASP, 4 runs (98 to 103 atoms): 1,070 to 1,545 s each on 16 vCPUs (AMD EPYC, Intel Xeon).", "r²SCAN response to a field in VASP (again, by damped steps, as the Born charges had missed their sum rule), 2 runs (98 to 103 atoms): 1,709 to 2,466 s each on 16 vCPUs (AMD EPYC).", "r²SCAN+rVV10 force constants in VASP, 4 runs (98 to 103 atoms): 422 to 567 s each on 16 vCPUs (AMD EPYC, Intel Xeon).", "r²SCAN+rVV10 elastic constants in VASP, 6 runs (98 to 103 atoms): 643 to 1,127 s each on 16 vCPUs (AMD EPYC, Intel Xeon).", "HSE06 levels in VASP, 4 runs (98 to 103 atoms): 113 to 169 s each on 16 vCPUs (AMD EPYC, Intel Xeon).", "r²SCAN optical spectrum in VASP, 4 runs (98 to 103 atoms): 434 to 688 s each on 16 vCPUs (AMD EPYC, Intel Xeon)."]}